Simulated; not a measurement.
{"formula": "Sr4Ca4Mn7TiO24", "space_group": "Cm", "property": "refractive index and optical absorption", "method": {"name": "r²SCAN+U by independent particles, moved to HSE06's gap, without excitons, local fields, phonons or spin–orbit coupling", "program": "dft", "known_error": "We have no test on magnets, and in our tests on 54 other crystals with direct gaps over 1.2 eV, it missed the refractive index measured below the gap by 3% on average."}, "notes": ["In a magnet one shift for all transitions is crude, and those within an ion's own shell, which colour many such crystals, are missing.", "The onsets share the error of HSE06's gap. In our tests on 44 magnetic insulators of 3d metals, HSE06 missed the measured gap, mostly an edge of absorption, by 0.7 eV on average, and was usually too wide.", "The remaining notes are on the crystal's structure and ground state.", "In our tests on oxides, the gap in r²SCAN with a U missed measured ones by 0.5 eV on average, and was about as often too wide as too narrow.", "r²SCAN+U can choose the wrong magnetic order, or give one to a crystal that really has none."], "caution": "The crystal's structure or ground state is in some doubt; see the notes after the results.", "values": {"refractive_index_at_long_wavelengths": 2.55, "electronic_permittivity": 6.48, "refractive_index_at_589_nm": 2.88, "refractive_index_at_589_nm_by_polarisation": {"along b": 2.85, "nearly perpendicular to the bc plane": 2.88, "at 8° from c": 2.9}, "birefringence_at_long_wavelengths": 0.022, "birefringence_at_589_nm": 0.05, "abbe_number": null, "onset_of_direct_absorption_at_1_per_μm_eV": 2.41, "onset_above_band_gap_eV": 0.34, "onset_of_direct_absorption_at_10_per_μm_eV": 2.58, "direct_absorption_at_589_nm_per_μm": 0, "efficiency_of_an_ideal_solar_cell_0.5_μm_thick_by_direct_absorption_percent": 12.6}, "structure": {"cell": {"a": 10.749, "b": 10.666, "c": 7.522, "beta": 90.02}, "sites": [["Sr", "2a", 0, 0, 0], ["Sr", "2a", 0.5016, 0, 0.4972], ["Sr", "4b", 0.2523, 0.2518, 0], ["Ca", "2a", 0.0018, 0, 0.4973], ["Ca", "2a", 0.4974, 0, 0.9998], ["Ca", "4b", 0.249, 0.2534, 0.4977], ["Mn", "2a", 0.2514, 0, 0.2506], ["Mn", "2a", 0.7512, 0, 0.251], ["Mn", "2a", 0.7513, 0, 0.7467], ["Mn", "4b", 0.0008, 0.25, 0.2509], ["Mn", "4b", 0.5008, 0.25, 0.7466], ["Ti", "2a", 0.2512, 0, 0.7459], ["O", "2a", 0.2734, 0, 0.4945], ["O", "2a", 0.2294, 0, 0.0032], ["O", "2a", 0.7205, 0, -0.0009], ["O", "2a", 0.781, 0, 0.4987], ["O", "4b", 0.0238, 0.2513, -0.0005], ["O", "4b", 0.1265, 0.1253, 0.2842], ["O", "4b", 0.1242, 0.1271, 0.7182], ["O", "4b", 0.1298, 0.372, 0.7173], ["O", "4b", 0.13, 0.3719, 0.2798], ["O", "4b", 0.38, 0.1222, 0.2208], ["O", "4b", 0.3765, 0.3754, 0.7718], ["O", "4b", 0.3767, 0.3754, 0.2267], ["O", "4b", 0.3812, 0.1245, 0.7728], ["O", "4b", 0.4692, 0.251, 0.4983]], "relaxed_in": "r²SCAN+U (U = 1.7 eV on Mn and 1.4 eV on Ti)", "starting_structure": "a calculated one from the Alexandria database"}, "ground_state": {"method": "r²SCAN+U", "program": "dft", "energy_above_hull_meV_per_atom": 38, "magnetic_order": "ferrimagnetic", "kind_of_order_is_decided_in_this_method": false}, "notes_on_the_results": {"notes": ["Every transition is moved up by 1.03 eV, which makes the least direct gap 2.08 eV, as in HSE06. That is also its band gap, to within 0.02 eV.", "The transition across r²SCAN+U's least direct gap, at Γ, is forbidden or nearly so: its Kane energy 2|p|²/m is under 0.01 eV. The first transition at that point whose mean Kane energy is 1 eV or more lies 0.45 eV higher.", "Direct absorption that is under 1 per μm, but can still matter in a thick piece, begins at the least direct gap of 2.08 eV.", "The polarisations' onsets lie close together: their spread, from where one reaches 1 per μm to where all do, is 0.01 eV.", "Up to 9 eV, the mean ε₂, smoothed by 0.1 eV, has peaks of 7.1 at 3.2 eV and 7.5 at 5.2 eV.", "The mean index rises by 0.6485 from 656 to 486 nm, for an Abbe number of 2.9, which doesn't count, since the crystal absorbs at or near those wavelengths.", "Sunlight (AM1.5G) offers 13.1 mA/cm² above the band gap of 2.07 eV, of which a film 500 nm thick on a mirror, with no reflection at its front, absorbs 7.8. With only the radiative loss of a perfect absorber with that gap, a film's efficiency would be 12.6%.", "The remaining notes are on the crystal's structure and ground state.", "The crystal's relaxation moved far from the starting structure.", "The magnetic order is undecided, since the lowest states are too close to rank with confidence.", "In rougher runs, whose k-points may differ, another magnetic order lies only 1.3 meV per Mn above the one that is given, and has a gap in r²SCAN+U that is about 0.3 eV narrower."]}, "run_times": {"this_property": ["HSE06 single point (40 atoms, 16 k-points, spin-polarised): 2.8 min on 16 vCPUs (Intel Xeon).", "r²SCAN+U single point with independent-particle optics (40 atoms, 96 k-points, 24-point k-mesh for the optics, 354 bands, k·p interpolation between the k-points, spin-polarised): 7.0 min on 16 vCPUs (Intel Xeon).", "r²SCAN+U single point with independent-particle optics (40 atoms, 96 k-points, 1 k-point for the optics, 129 empty bands, spin-polarised): 7.4 min on 16 vCPUs (Intel Xeon).", "Together these used 4.6 vCPU-hours."]}}